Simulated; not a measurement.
{"formula": "SiBiP", "space_group": "Pc", "property": "plasma frequency and Fermi velocity", "method": {"name": "r²SCAN+rVV10", "program": "The DFT code and BoltzTraP2 26.3.1", "known_error": "In our tests on 28 metals, its plasma frequencies missed the measured ones by 13% in the median and were mostly too high, most of all in the magnets Fe and FeSn, at 1.7 and 2.6 times the measured."}, "notes": ["BoltzTraP2 interpolated the bands from 16100 irreducible k-points. The sums over the Fermi surface are at 300 K, without spin–orbit coupling. The plasma frequency is Drude's, unscreened. All electrons are taken to have one mean free path λ, which isn't calculated. Correlations that make electrons heavier are left out."], "caution": "Some of these results are doubtful; see the notes after them.", "structure": {"cell": {"a": 7.135, "b": 3.454, "c": 6.045, "beta": 89.67}, "sites": [["Si", "2a", 0, 0.2374, 0], ["Bi", "2a", 0.3803, 0.1828, -0.0052], ["P", "2a", 0.8552, 0.2615, 0.6688]], "relaxed_in": "r²SCAN+rVV10", "starting_structure": "a calculated one from the Alexandria database"}, "values": {"plasma_frequency_eV": 5.09, "rms_fermi_velocity_1e5_m_per_s": 13.7, "resistivity_times_mean_free_path_1e-16_ohm_m2": 26.0, "lowest_plasma_frequency_eV": 0.36, "highest_plasma_frequency_eV": 6.44, "resistivity_times_mean_free_path_along_best_axis_1e-16_ohm_m2": 16.2, "resistivity_times_mean_free_path_along_worst_axis_1e-16_ohm_m2": null}, "ground_state": {"method": "r²SCAN+rVV10", "program": "dft", "energy_above_hull_meV_per_atom": 38, "magnetic_order": "none"}, "notes_on_the_results": {"notes": ["The plasma frequency is 6.44 eV along c, 6.01 along b and 0.36 along a, with a root mean square of 5.09. On their own k-mesh, these sums have 0.13 states per eV and atom at the Fermi level.", "The resistivity times λ is 16.2 × 10⁻¹⁶ Ω m² along c, 18.7 along b and 5000 along a, with a harmonic mean of 26.0. A product of over 999 isn't given as a value, since it is only rough, and the k-mesh's noise can make it far too low."]}, "run_times": {"this_property": ["r²SCAN+rVV10 single point with band energies, 17 runs (6 atoms, 288 k-points): from 5 s (bands at 140 k-points) to 63 s (bands at 3,220 k-points) on 16 vCPUs, summing to 8.2 min.", "BoltzTraP2, band interpolation and Boltzmann transport, 4 runs (6 atoms, 3 bands): from 6 s (140 irreducible k-points) to 40 s (2,700 irreducible k-points) on 4 vCPUs (AMD EPYC), summing to 64 s.", "BoltzTraP2, band interpolation and Boltzmann transport, 2 runs (6 atoms, 3 bands): 1.9 min (7,672 irreducible k-points) and 10 min (16,100 irreducible k-points) on 32 vCPUs (AMD EPYC).", "Together these used 8.9 vCPU-hours."]}}